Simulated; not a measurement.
{"formula": "InPS4", "space_group": "I-4", "property": "relaxed structure and ground state", "method": {"name": "optB86b-vdW", "program": "VASP 6.6.1", "in_general": "The crystal is relaxed with density functional theory in VASP, a plane-wave PAW code, using optB86b-vdW, a nonlocal van der Waals functional, with spin. DFT starts from a learned potential's guess (PET-MAD or PET-OMat) where that lies near the starting structure, and from the starting structure too where the guess goes far. A few collinear magnetic orders are tried wherever a moment survives, and the relaxation keeps the starting symmetry unless such an order lowers it. All this is at 0 K, for perfectly ordered crystals, without zero-point energy, spin–orbit coupling or a Hubbard U. VASP gives the energies, forces and stresses, and our own optimiser moves the atoms and the cell, with the stress corrected for the finite cutoff."}, "values": {"volume_Å3_per_atom": 24.11, "density_g_per_cm3": 3.15, "formation_energy_eV_per_atom": -0.391, "band_gap_eV": 2.21, "least_direct_gap_eV": 2.37, "magnetic_order": "none"}, "structure": {"cell": {"a": 5.64, "c": 9.095}, "sites": [["In", "2a", 0, 0, 0], ["P", "2c", 0, 0.5, 0.25], ["S", "8g", 0.1933, 0.2559, 0.3694]], "relaxed_in": "optB86b-vdW", "starting_structure": "a measured one from the Crystallography Open Database", "before_relaxation": {"space_group": "I-4", "cell": {"a": 5.623, "c": 9.058}, "sites": [["In", "2a", 0, 0, 0], ["P", "2c", 0, 0.5, 0.25], ["S", "8g", 0.1943, 0.2611, 0.3698]]}}, "measured": ["Measured at an unlisted temperature: a = 5.623 Å and c = 9.058 Å (Diehl and Carpentier, Acta Crystallographica B 34, 1097, 1978; COD 2106498). The relaxed volume is 1.0% larger. In the measured cell, the relaxed fractional coordinates put every atom within 0.03 Å of its measured place."], "notes_on_the_results": {"notes": ["Relaxed InPS₄: space group I-4, 6 atoms in the primitive cell, 24.11 Å³ per atom, 3.15 g/cm³", "Neighbours: In has 4 S at 2.51 Å [InS₄ tetrahedron, angles 103 to 123°]. P has 4 S at 2.06 Å. S has 1 P at 2.06 Å and 1 In at 2.51 Å (P–S–In 104°).", "Formation energy: −0.391 eV per atom, from tetragonal In (space group I4/mmm), black P (space group Cmce; measured enthalpies start from red P or else from white P, which lies higher) and orthorhombic S₈ (space group Fddd).", "Magnetism: no moments survive from a start with parallel spins.", "Band gap (optB86b-vdW): 2.21 eV, indirect, from the zone-boundary point k = (0.5, 0.5, 0) to Γ. The least direct gap is 2.37 eV, at the zone-boundary point k = (0.5, 0.5, 0). Here k is in the reciprocal axes of the conventional cell."]}, "run_times": {"this_calculation": ["VASP, optB86b-vdW single point, 2 runs (6 atoms): 22 s (32 k-points, spin-polarised, light settings) and 35 s (128 k-points) on 16 vCPUs (AMD EPYC).", "The learned potential PET-OMat, finite-difference Hessian to precondition DFT's relaxation (6 atoms): 8 s on 4 vCPUs (Intel Xeon).", "VASP, optB86b-vdW relaxation (6 atoms, 32 k-points, 4 steps): 77 s on 16 vCPUs (Intel Xeon).", "VASP, optB86b-vdW single point with band energies (6 atoms, 4×4×4 k-mesh, bands at 88 k-points): 48 s on 16 vCPUs (Intel Xeon).", "Together these used 49 vCPU-minutes."]}}